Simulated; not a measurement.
{"step": "Si2H6* → SiH3SiH2* + H*", "covered_by": "CO*, 12 in the cell, or 9.7 a nm²", "face": "tetragonal MoSi₂(112)", "about": "Part of a network of reactions for the thermal atomic layer deposition of MoSi2 on itself. The slab was cut from the crystal at rev-vdW-DF2's lattice (a = 3.215, c = 7.867 Å), and is 8.3 Å thick, with its lowest 57% of atoms held and Si outermost. In rev-vdW-DF2 it had the lowest surface energy of 19 endings of 9 low-index faces that aren't polar, each in its smallest cell, at chemical potentials midway between those of the film's equilibria with its two neighbouring solids. In rev-vdW-DF2's tests of this slab with Cl, CO and an adatom, a finer k-mesh than the energies' moved an energy of adsorption by up to 0.02 eV (1.8%), a wider cell (where the site was the same) by 0.03 eV (2.3%), and more held layers by 0.09 eV (7.4%), where the percentages are of those energies' mean size. Its outer atoms shift off their symmetric places, in patterns that lie within 0.02 eV a cell of one another. The film is taken to be this form of the crystal, though it may grow in another, or be amorphous.", "method": "Plane-wave PAW DFT in our DFT code. rev-vdW-DF2 made the structures and vibrations, from starts that learned potentials proposed, and r²SCAN+rVV10, optB88-vdW and RPBE are single points on those structures. optB88-vdW is close kin to rev-vdW-DF2, so their agreement shows little. RPBE has no dispersion, so it binds large fragments too weakly, to the slab and to each other. A star marks what is adsorbed. Energies are electronic, with no zero-point energy unless they say so. PET-MAD ran with D3 dispersion. The slab is Mo24Si60, with its lowest 48 atoms held, in a cell of 1.24 nm² by 27.5 Å, with a dipole correction. Its k-mesh is 2×2 shifted for structures and 3×3 for energies, which are extrapolated from a Gaussian smearing of 0.2 eV. Each energy had a search for lower electronic states. rev-vdW-DF2's also tested for a magnet, and the other methods have spin only where it found one. In a bond or a structure the slab's atoms are marked (s) and the layer's (l), and z is from the slab's highest atom under the layer alone. Atoms count as bonded within 1.22 times the sum of their covalent radii plus 0.1 Å, and hollows of different stacking aren't told apart. Wavenumbers are with the slab held still, so by the reduced mass the stretch of a bond to one of its atoms is too low, by up to about half where that atom is much the lighter. The layer is held still too, so the stretch of a heavy atom's bond to one of its light atoms can be several times too low. The layer's copies are spectators, and whatever the equation names is added to them. Every structure has that same count, which stay whole on the slab but are arranged anew, and its energy is taken against the layer alone, as its own search arranged it, which needn't be the lowest way. What is added can squeeze the spectators into the rest of a small cell, which can cost more than on a wide face at this coverage. Only a metal atom that is added, bare or in a complex, may bond to spectators, and not if one of its ligands is their like. Any other bond to one counts as another species, and so as another step. Whether such a layer would form, or last at a process's temperature, isn't tested here. Each reactant and product is at its lowest found, in a cell of its own with the whole layer. But Si2H6* was sought by landing the free molecule, so a lower form may lie behind a barrier. A path may pass through such a form, and the values still count from the given one.", "the_layer_alone_in_rev-vdW-DF2": {"copies_by_their_bonds": {"C to 2 Si": 5, "C to 1 Mo": 3, "C to 1 Mo and 1 Si": 2, "C to 2 Si; O to 1 Si": 1, "C to 1 Si": 1}, "it_rebuilds_the_face": "It moves atoms of the slab by up to about 1.7 Å."}, "search": "The learned potential PET-MAD began 18 scans and 40 guesses with the bonds half made, tried tops in 160 further arrangements of the spectators, and refined the lowest. DFT tried 2 of its lowest paths, and a lower one may exist. Moves between sites, of the spectators too, are taken to be faster than the step.", "known_errors": ["Against 15 barriers of small molecules on Ru, Rh, Ir and NiAl, derived from measurements (three are those of functionals that match molecular beams, one of them RPBE), the mean absolute error was 0.41 eV (46% of the mean size) in rev-vdW-DF2, 0.50 (55%) in r²SCAN+rVV10, 0.35 (39%) in optB88-vdW and 0.16 (18%) in RPBE. On average rev-vdW-DF2 put the 7 from the gas 0.56 eV (77%) too low, the 5 splittings on the surface 0.29 eV (31%) too low and the 3 recombinations 0.28 eV (22%) too high. In rev-vdW-DF2, 29 differences between them of over 0.2 eV (0.87 on average) were 58% off, and 86% had the right sign. So rev-vdW-DF2 missed our pass mark (0.2 eV and 25%, with differences under 50% off and 85% right in sign). RPBE met it. Trends between faces are barely tested. No measured case had a halogen, a precursor or a large ligand, or was on Mo or a silicide.", "That check is of clean faces. Among spectators only two values were checked, water's binding among O on Ru and CO's barrier to burning among O on Rh (with 0.44 of a layer, against the measured 0.5), and the mean absolute error was 0.18 eV (20% of the mean size) in rev-vdW-DF2, 0.33 (37%) in r²SCAN+rVV10, 0.18 (21%) in optB88-vdW and 0.27 (30%) in RPBE. These are too few for a pass.", "A lower arrangement may exist. A fragment that is no step's reactant has seldom had such a start.", "Of 161 random states and tops on covered faces, a search twice as long from another seed found one lower by over 0.1 eV for 29 (18%), by 1.12 eV at most, and only a higher one for 25. It found one for 1 of the 2 that had none.", "In 14 random cases with no spin in the narrower cells, VASP's r²SCAN+rVV10 gave the saddles' heights over their two ends within 0.008 eV of this program's on average (1.0% of their mean size), and 0.04 eV at worst."], "outcome": "The top is a saddle that was converged on DFT's forces, with a negative curvature along its mode. DFT relaxations from its two sides gave the structures before and after it. Those could stop at 0.05 eV/Å, so either may be a shelf and no true minimum.", "top_above_the_reactants_eV": {"covered": {"rev-vdW-DF2": 0.3, "r²SCAN+rVV10": 0.31, "optB88-vdW": 0.35, "RPBE": 1.08, "range": "0.78 eV, 153% of their mean size (0.05 eV without RPBE)"}, "clean": {"rev-vdW-DF2": 0.42, "r²SCAN+rVV10": 0.43, "optB88-vdW": 0.5, "RPBE": 0.47}}, "top_above_the_free_molecule_eV": {"covered": {"rev-vdW-DF2": -0.02, "r²SCAN+rVV10": -0.04, "optB88-vdW": -0.14, "RPBE": 1.45, "range": "1.59 eV, 385% of their mean size (0.12 eV without RPBE)", "signs": "differ, but only by RPBE's"}, "clean": {"rev-vdW-DF2": 0.03, "r²SCAN+rVV10": 0.05, "optB88-vdW": 0.03, "RPBE": 0.68}}, "top_above_the_products_eV": {"clean": {"rev-vdW-DF2": 1.57, "r²SCAN+rVV10": 1.76, "optB88-vdW": 1.64, "RPBE": 1.64}}, "reaction_energy_eV": {"clean": {"rev-vdW-DF2": -1.16, "r²SCAN+rVV10": -1.33, "optB88-vdW": -1.14, "RPBE": -1.17}}, "rates": {"about": "By transition-state theory, at kT/h over the highest in free energy of the top and the two sides, with no tunnelling, diffusion or count of equivalent paths. Where two fragments meet, a constant is per site, and is to be multiplied by both coverages. The adsorbate's atoms vibrate harmonically on a rigid slab, with imaginary modes and those under 50 cm⁻¹ raised to that, which understates the entropy of what is loosely bound. They leave out the layer's own vibrations and the entropy of its arrangements.", "°C": [200, 300, 400], "from_the_gas": {"about": "Of an ideal gas that is trapped at every collision, and then either leaves or takes this step, on 15 sites a nm². It assumes a free way to where the path begins, which may be a ready hole in the layer, so the real chance may be orders of magnitude lower.", "collisions_per_site_and_s_at_10_Pa": [10000.0, 9300.0, 8600.0], "log10_chance_per_collision_if_the_way_in_is_free": {"rev-vdW-DF2": [-25.3, -21.5, -18.7], "r²SCAN+rVV10": [-28.9, -24.4, -21.2], "optB88-vdW": [-25.4, -21.5, -18.7], "RPBE": [-35.8, -30.1, -26.0], "range": [10.5, 8.6, 7.3], "range_without_RPBE": [3.6, 2.9, 2.5]}}}, "in_rev-vdW-DF2": {"apart": {"Si2H6*": "it lies clear of the slab", "H*": "H to 1 Si", "SiH3SiH2*": "Si to 1 Si"}, "along_the_path": {"before": {"eV_against_the_top_on_the_structures_mesh": -0.33, "parting_Si1–H3_Å": 1.57, "bonded": "H to 1 Si"}, "top": {"eV_against_the_top_on_the_structures_mesh": 0.0, "parting_Si1–H3_Å": 1.71, "bonded": "H to 1 Si"}, "after": {"eV_against_the_top_on_the_structures_mesh": -0.74, "parting_Si1–H3_Å": 2.67, "bonded": "Si to 1 Si; H to 1 Si"}}, "at_the_top": {"bonds_to_the_slab_Å": {"H3–Si(s)": [1.72]}, "own_bonds_Å": {"Si1–H2": 1.49, "Si1–H3": 1.71, "Si1–H4": 1.49, "Si1–Si5": 2.35, "Si5–H6": 1.49, "Si5–H7": 1.49, "Si5–H8": 1.49}, "bader_charge_e": -0.02, "bader_charges_e": {"Si1": 1.59, "H2": -0.61, "H3": -0.6, "H4": -0.62, "Si5": 2.1, "H6": -0.64, "H7": -0.64, "H8": -0.62}, "work_function_eV": {"the_layer_alone": 6.0, "with_it": 5.51}, "wavenumbers_cm-1": "104i 48 69 96 181 197 332 394 439 449 552 601 648 761 838 899 912 916 1314 2148 2157 2166 2182 2197", "to_the_nearest_spectators_Å": ["H2–O(l) 2.56", "H3–C(l) 3.00", "H8–O(l) 3.20"], "structure_Å": "Si1 0.00 0.00 2.67; H2 0.75 1.28 2.70; H3 -0.86 -0.76 1.40; H4 0.94 -1.14 2.88; Si5 -1.77 0.01 4.21; H6 -1.17 0.35 5.53; H7 -2.37 -1.36 4.27; H8 -2.81 1.02 3.85; Si(s) -1.65 -1.55 0.09; O(l) 1.32 3.41 1.41; C(l) -1.15 -3.36 -0.08; O(l) -4.59 1.76 1.29"}}, "notes": ["Where a top lies below the reactants or the products, the barrier is only the rise to the higher of those.", "In RPBE the reactant lies above the free molecule at this structure, so barriers and rates from that state mean little there."], "doubts": ["The barrier to getting through the layer from the gas has no estimate here, and may be what limits this step.", "Some of these results are doubtful; see the notes after them."], "notes_on_the_results": {"doubts": ["Si2H6*, with the layer, moves an atom of the slab by about 1.71 Å, so it doesn't simply lie on the face as that was cut.", "H*, with the layer, moves an atom of the slab by about 1.71 Å, so it doesn't simply lie on the face as that was cut.", "SiH3SiH2*, with the layer, moves an atom of the slab by about 1.66 Å, so it doesn't simply lie on the face as that was cut.", "In rev-vdW-DF2 2 of 3 starts of SiH3SiH2* didn't stay as they were. The lowest of those bonded to a spectator, or changed or pushed off one, 1.01 eV below the given state, which may be short-lived.", "The top, with the layer, moves an atom of the slab by about 1.73 Å, so it doesn't simply lie on the face as that was cut."]}, "run_times": ["a search for a fragment's layers with the learned potential PET-MAD (128 atoms): 5,764 s on 16 vCPUs (AMD EPYC).", "anneals by molecular dynamics, and relaxations with a learned potential, and not DFT (108 atoms): 107 s on one shared H100.", "relaxations with a learned potential, and not DFT (108 atoms): 2 s on one shared H100.", "rev-vdW-DF2 relaxation of a slab in our DFT code, 5 runs (108 atoms): 135 to 242 s each on 16 vCPUs (AMD EPYC, Intel Xeon).", "rev-vdW-DF2 single point on a slab in our DFT code, with a search for lower electronic states, 4 runs (108 to 116 atoms): 24 to 604 s each on 16 vCPUs (AMD EPYC, Intel Xeon).", "a search for a fragment's poses with the learned potential PET-MAD (92 atoms): 175 s on 16 vCPUs (AMD EPYC).", "a search for a step's saddles with the learned potential PET-MAD, 2 runs (92 to 116 atoms): 1,143 to 3,045 s each on 16 vCPUs (AMD EPYC).", "a search for a fragment's poses among spectators with the learned potential PET-MAD (116 atoms): 906 s on 16 vCPUs (Intel Xeon).", "rev-vdW-DF2 search for a saddle and its ends in our DFT code, with the learned potential PET-MAD choosing the steps (116 atoms): 1,519 s on 16 vCPUs (Intel Xeon).", "r²SCAN+rVV10 single point on a slab in our DFT code, with a search for lower electronic states, 2 runs (108 to 116 atoms): 128 to 425 s each on 16 vCPUs (AMD EPYC, Intel Xeon).", "optB88-vdW single point on a slab in our DFT code, with a search for lower electronic states, 2 runs (108 to 116 atoms): 49 to 88 s each on 16 vCPUs (AMD EPYC, Intel Xeon).", "RPBE single point on a slab in our DFT code, with a search for lower electronic states, 2 runs (108 to 116 atoms): 45 to 145 s each on 16 vCPUs (AMD EPYC, Intel Xeon).", "rev-vdW-DF2 force constants of an adsorbate by finite differences in our DFT code, 2 runs (116 atoms): 320 to 938 s each on 16 vCPUs (AMD EPYC, Intel Xeon)."]}